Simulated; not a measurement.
{"material": "monolayer InSe on IrO₂(110)", "family": "contacts to monolayer semiconductors", "design": {"channel": "InSe", "contact": "IrO2", "face": null}, "system": "monolayer InSe on IrO₂(110)", "channel": "InSe", "contact": "IrO₂", "contact_structure": "rutile", "contact_face": "(110)", "method": "One unstrained sheet on a slab of the contact, relaxed in r²SCAN+rVV10 by our DFT code, with 0.1 eV of Gaussian smearing, from a structure that the learned potential PET-MAD had chosen and relaxed. The free sheet's HSE06 band edges, with spin–orbit shifts from r²SCAN in VASP, are placed by the electrostatic potential at the sheet's innermost atoms. The values are the cells' weighted mean.", "check_against_measurements": {"summary": "Against published spectra of 18 monolayers on clean conductors (such as those of Bruix et al.), hole barriers were 0.20 eV off (root mean square, and 0.64 at worst), and the change from one channel to another 0.13 eV off, while three monolayer transistors' electron barriers (Xing et al. and Liu et al.) were 0.16 to 0.63 eV under the calculated ones. The change from one contact to another is much less sure: in those spectra it was 0.23 eV off, no better than predicting no change (0.20), and in devices, mostly of thicker flakes that were calculated as one sheet, it was 0.34 eV off against 0.42, a gain that rests on one laboratory's series, with only 5 of 14 large calculated changes measured at half their size or more. One more measured contact gave no result, as its relaxation didn't settle. A later comparison, with one spectrum each of MoSSe, WSSe, PtTe₂, phosphorene, arsenene and PbI₂ (such as that of Sakano et al.), was worse: their hole barriers were 0.38 eV off (0.73 for phosphorene), and a change of channel 0.41 eV, against 0.73 for predicting none. Beyond those, only the dichalcogenides of Mo and W, PtSe₂, InSe and GaSe were compared. The other properties, the metallic compounds and most of the other contacts weren't.", "properties": {"electron barrier": {"bar": "missed, with an error of 0.23 eV in a change of contact in spectra, against 0.20 for predicting no change, though it met the bar in devices and, over all the spectra, for a change of channel", "least_change_taken_as_resolved": "0.45 eV"}, "hole barrier": {"bar": "missed, with an error of 0.23 eV in a change of contact in spectra, against 0.20 for predicting no change, though it met the bar in devices and, over all the spectra, for a change of channel", "least_change_taken_as_resolved": "0.45 eV"}}, "failed": {"a barrier's change between two contacts, against spectra": "an error in a change of 0.23 eV, against a bar of 0.40 and 0.20 for predicting no change, though it beat that against devices"}}, "limits": "This is an ideal, clean and static contact to an undoped sheet, unlike a metal that is evaporated straight onto one. The free sheet's edges are moved rigidly, which leaves out the contact's screening of the gap and the mixing of their states. Barriers read from transistors can be far lower. Only pure Fe, Co and Ni have spin, and no charge density wave is looked for, though a contact's free top layer can relax into one. The sheet can shift one thin slab's work function by up to about 0.3 eV.", "definitions": "The electron barrier is the sheet's conduction edge less the Fermi level, and the hole barrier the Fermi level less its valence edge. The spacing is between the two facing planes of atoms. The work of separation parts the two without letting either relax.", "free_sheet": {"structure": "GaSe type", "lattice_A": [4.007, 4.007], "ionisation_energy_eV": 6.473, "electron_affinity_eV": 4.061}, "values": {"electron_barrier_eV": 0.921, "hole_barrier_eV": 1.491, "work_function_of_slab_underside_eV": 5.973, "vacuum_level_change_on_adding_sheet_eV": -1.0, "rigid_work_of_separation_J_per_m2": 0.596, "spacing_between_outer_planes_A": 2.024}, "cells": [{"contact_thickness": "9 planes", "contact_strains": [-0.0063, -0.0372], "area_A2": 152.96, "weight": 0.5, "values": {"electron_barrier_eV": 0.93, "hole_barrier_eV": 1.482, "work_function_of_slab_underside_eV": 5.983, "vacuum_level_change_on_adding_sheet_eV": -1.002, "rigid_work_of_separation_J_per_m2": 0.591, "spacing_between_outer_planes_A": 2.026}, "largest_force_eV_per_A": 0.035, "structure_from_learned_potential": {"cell_A": [[0.0, 6.941, 0.0], [-22.039, -3.47, 0.0], [0.0, 0.0, 30.583]], "symbols": ["In", "In", "Se", "Se", "In", "In", "Se", "Se", "In", "In", "Se", "Se", "In", "In", "Se", "Se", "In", "In", "Se", "Se", "In", "In", "Se", "Se", "In", "In", "Se", "Se", "In", "In", "Se", "Se", "In", "In", "Se", "Se", "In", "In", "Se", "Se", "In", "In", "Se", "Se", "O", "O", "O", "O", "O", "O", "O", "O", "O", "O", "O", "O", "O", "O", "O", "O", "O", "O", "O", "O", "O", "O", "O", "O", "Ir", "Ir", "Ir", "Ir", "Ir", "Ir", "Ir", "Ir", "Ir", "Ir", "Ir", "Ir", "Ir", "Ir", "Ir", "Ir", "O", "O", "O", "O", "O", "O", "O", "O", "O", "O", "O", "O", "O", "O", "O", "O", "O", "O", "O", "O", "O", "O", "O", "O", "O", "O", "O", "O", "O", "O", "O", "O", "Ir", "Ir", "Ir", "Ir", "Ir", "Ir", "Ir", "Ir", "Ir", "Ir", "Ir", "Ir", "Ir", "Ir", "Ir", "Ir", "O", "O", "O", "O", "O", "O", "O", "O", "O", "O", "O", "O", "O", "O", "O", "O", "O", "O", "O", "O", "O", "O", "O", "O", "O", "O", "O", "O", "O", "O", "O", "O", "Ir", "Ir", "Ir", "Ir", "Ir", "Ir", "Ir", "Ir", "Ir", "Ir", "Ir", "Ir", "Ir", "Ir", "Ir", "Ir", "O", "O", "O", "O", "O", "O", "O", "O"], "positions_A": [[-23.177, 4.46, 22.066], [-23.156, 4.444, 19.272], [-23.214, 6.701, 23.465], [-23.144, 6.656, 17.761], [-19.074, 4.423, 22.172], [-19.051, 4.41, 19.375], [-19.198, 6.712, 23.497], [-19.13, 6.726, 18.103], [-21.207, 7.788, 22.149], [-21.195, 7.744, 19.346], [-21.17, 10.177, 23.289], [-21.078, 10.124, 18.287], [-15.155, 4.341, 22.231], [-15.154, 4.332, 19.427], [-15.122, 6.73, 23.377], [-15.18, 6.714, 18.356], [-17.202, 7.926, 22.252], [-17.212, 7.916, 19.471], [-17.161, 10.209, 23.583], [-17.12, 10.139, 18.038], [-11.23, 4.432, 22.264], [-11.273, 4.457, 19.5], [-11.109, 6.776, 23.467], [-11.15, 6.665, 18.079], [-13.091, 7.94, 22.152], [-13.099, 7.93, 19.339], [-13.168, 10.174, 23.582], [-13.162, 10.242, 18.033], [-7.124, 4.485, 21.987], [-7.141, 4.484, 19.164], [-7.177, 6.678, 23.476], [-7.113, 6.796, 17.774], [-9.109, 7.821, 22.073], [-9.109, 7.837, 19.253], [-9.091, 10.186, 23.271], [-9.293, 10.253, 18.257], [-3.068, 4.362, 22.005], [-3.063, 4.347, 19.184], [-3.118, 6.677, 23.3], [-3.182, 6.764, 18.139], [-5.212, 7.823, 22.17], [-5.211, 7.813, 19.405], [-5.134, 10.221, 23.266], [-5.132, 10.076, 18.117], [-2.698, 5.532, 15.825], [-0.044, 0.071, 15.828], [-5.548, 4.424, 15.827], [-8.208, 2.945, 15.834], [-11.024, 1.739, 15.859], [-13.757, 0.425, 15.862], [-16.532, -0.884, 15.858], [-19.265, -2.205, 15.859], [-0.508, 4.574, 14.662], [-19.809, 2.4, 14.71], [-3.283, 3.257, 14.696], [-6.027, 1.954, 14.696], [-8.792, 0.64, 14.681], [-11.548, -0.65, 14.69], [-14.296, -1.948, 14.691], [-17.048, 3.701, 14.659], [-2.235, 1.072, 14.72], [-21.507, -1.088, 14.686], [-4.977, -0.23, 14.7], [-7.754, 5.391, 14.688], [-10.492, 4.092, 14.718], [-13.253, 2.79, 14.674], [-16.004, 1.5, 14.705], [-18.754, 0.201, 14.71], [-1.37, 2.828, 14.67], [-20.652, 0.653, 14.587], [-4.13, 1.514, 14.585], [-6.888, 0.199, 14.669], [-9.648, -1.1, 14.589], [-12.396, 4.537, 14.604], [-15.15, 3.247, 14.591], [-17.903, 1.954, 14.605], [-1.376, 6.29, 14.63], [-20.659, -2.811, 14.645], [-4.128, 4.985, 14.636], [-6.882, 3.679, 14.633], [-9.636, 2.365, 14.646], [-12.393, 1.076, 14.647], [-15.148, -0.223, 14.655], [-17.904, -1.522, 14.648], [-2.755, 5.639, 13.356], [0.0, 0.0, 13.356], [-5.51, 4.338, 13.356], [-8.265, 3.036, 13.356], [-11.02, 1.735, 13.356], [-13.774, 0.434, 13.356], [-16.529, -0.868, 13.356], [-19.284, -2.169, 13.356], [-4.132, 1.518, 12.669], [-1.378, 2.82, 12.669], [-6.887, 0.217, 12.669], [-9.642, -1.084, 12.669], [-12.397, 4.555, 12.669], [-15.152, 3.253, 12.669], [-17.907, 1.952, 12.669], [-20.662, 0.651, 12.669], [-1.904, 0.428, 11.406], [-21.189, -1.741, 11.406], [-4.659, 6.067, 11.406], [-7.414, 4.766, 11.406], [-10.169, 3.464, 11.406], [-12.924, 2.163, 11.406], [-15.679, 0.862, 11.406], [-18.434, -0.44, 11.406], [-3.606, 3.91, 11.406], [-0.851, 5.212, 11.406], [-6.36, 2.609, 11.406], [-9.115, 1.308, 11.406], [-11.87, 0.006, 11.406], [-14.625, -1.295, 11.406], [-17.38, -2.597, 11.406], [-20.135, 3.043, 11.406], [-2.755, 5.639, 11.408], [0.0, 0.0, 11.408], [-5.51, 4.338, 11.408], [-8.265, 3.036, 11.408], [-11.02, 1.735, 11.408], [-13.774, 0.434, 11.408], [-16.529, -0.868, 11.408], [-19.284, -2.169, 11.408], [-2.755, 2.169, 11.408], [0.0, 3.47, 11.408], [-5.51, 0.868, 11.408], [-8.265, -0.434, 11.408], [-11.02, -1.735, 11.408], [-13.774, 3.904, 11.408], [-16.529, 2.603, 11.408], [-19.284, 1.301, 11.408], [-4.132, 1.518, 10.141], [-1.378, 2.82, 10.141], [-6.887, 0.217, 10.141], [-9.642, -1.084, 10.141], [-12.397, 4.555, 10.141], [-15.152, 3.253, 10.141], [-17.907, 1.952, 10.141], [-20.662, 0.651, 10.141], [-5.51, 4.338, 9.472], [-2.755, 5.639, 9.472], [-8.265, 3.036, 9.472], [-11.02, 1.735, 9.472], [-13.774, 0.434, 9.472], [-16.529, -0.868, 9.472], [-19.284, -2.169, 9.472], [0.0, 0.0, 9.472], [-3.282, 3.247, 8.097], [-0.527, 4.549, 8.097], [-6.037, 1.946, 8.097], [-8.792, 0.645, 8.097], [-11.546, -0.657, 8.097], [-14.301, -1.958, 8.097], [-17.056, 3.681, 8.097], [-19.811, 2.38, 8.097], [-4.983, -0.211, 8.097], [-2.228, 1.091, 8.097], [-7.738, 5.428, 8.097], [-10.493, 4.127, 8.097], [-13.248, 2.826, 8.097], [-16.003, 1.524, 8.097], [-18.758, 0.223, 8.097], [-21.512, -1.078, 8.097], [-4.132, 1.518, 8.193], [-1.378, 2.82, 8.193], [-6.887, 0.217, 8.193], [-9.642, -1.084, 8.193], [-12.397, 4.555, 8.193], [-15.152, 3.253, 8.193], [-17.907, 1.952, 8.193], [-20.662, 0.651, 8.193], [-4.132, 4.988, 8.193], [-1.378, 6.29, 8.193], [-6.887, 3.687, 8.193], [-9.642, 2.386, 8.193], [-12.397, 1.084, 8.193], [-15.152, -0.217, 8.193], [-17.907, -1.518, 8.193], [-20.662, -2.82, 8.193], [-5.51, 4.338, 7.0], [-2.755, 5.639, 7.0], [-8.265, 3.036, 7.0], [-11.02, 1.735, 7.0], [-13.774, 0.434, 7.0], [-16.529, -0.868, 7.0], [-19.284, -2.169, 7.0], [0.0, 0.0, 7.0]]}, "structure_after_dft": {"cell_A": [[0.0, 6.941, 0.0], [-22.039, -3.47, 0.0], [0.0, 0.0, 30.583]], "symbols": ["In", "In", "Se", "Se", "In", "In", "Se", "Se", "In", "In", "Se", "Se", "In", "In", "Se", "Se", "In", "In", "Se", "Se", "In", "In", "Se", "Se", "In", "In", "Se", "Se", "In", "In", "Se", "Se", "In", "In", "Se", "Se", "In", "In", "Se", "Se", "In", "In", "Se", "Se", "O", "O", "O", "O", "O", "O", "O", "O", "O", "O", "O", "O", "O", "O", "O", "O", "O", "O", "O", "O", "O", "O", "O", "O", "Ir", "Ir", "Ir", "Ir", "Ir", "Ir", "Ir", "Ir", "Ir", "Ir", "Ir", "Ir", "Ir", "Ir", "Ir", "Ir", "O", "O", "O", "O", "O", "O", "O", "O", "O", "O", "O", "O", "O", "O", "O", "O", "O", "O", "O", "O", "O", "O", "O", "O", "O", "O", "O", "O", "O", "O", "O", "O", "Ir", "Ir", "Ir", "Ir", "Ir", "Ir", "Ir", "Ir", "Ir", "Ir", "Ir", "Ir", "Ir", "Ir", "Ir", "Ir", "O", "O", "O", "O", "O", "O", "O", "O", "O", "O", "O", "O", "O", "O", "O", "O", "O", "O", "O", "O", "O", "O", "O", "O", "O", "O", "O", "O", "O", "O", "O", "O", "Ir", "Ir", "Ir", "Ir", "Ir", "Ir", "Ir", "Ir", "Ir", "Ir", "Ir", "Ir", "Ir", "Ir", "Ir", "Ir", "O", "O", "O", "O", "O", "O", "O", "O"], "positions_A": [[-23.176, 4.462, 21.807], [-23.138, 4.425, 19.016], [-23.274, 6.668, 23.251], [-23.161, 6.591, 17.448], [-19.041, 4.413, 21.952], [-18.99, 4.393, 19.154], [-19.217, 6.677, 23.325], [-19.123, 6.736, 17.956], [-21.236, 7.741, 22.009], [-21.203, 7.649, 19.216], [-21.172, 10.171, 23.026], [-21.04, 10.028, 18.191], [-15.153, 4.326, 22.109], [-15.15, 4.314, 19.316], [-15.1, 6.744, 23.188], [-15.193, 6.713, 18.296], [-17.215, 7.936, 22.135], [-17.231, 7.926, 19.374], [-17.181, 10.221, 23.45], [-17.069, 10.086, 17.865], [-11.257, 4.459, 22.162], [-11.338, 4.52, 19.425], [-11.078, 6.831, 23.28], [-11.157, 6.665, 17.927], [-13.073, 7.985, 21.966], [-13.09, 7.985, 19.152], [-13.169, 10.174, 23.474], [-13.159, 10.311, 17.866], [-7.121, 4.53, 21.718], [-7.129, 4.541, 18.888], [-7.206, 6.667, 23.286], [-7.109, 6.864, 17.468], [-9.092, 7.831, 21.831], [-9.108, 7.892, 19.005], [-9.059, 10.202, 23.015], [-9.364, 10.349, 18.147], [-3.048, 4.344, 21.701], [-3.048, 4.34, 18.873], [-3.102, 6.647, 23.028], [-3.257, 6.81, 17.986], [-5.238, 7.812, 22.03], [-5.285, 7.802, 19.284], [-5.125, 10.254, 22.987], [-5.149, 10.014, 17.939], [-2.682, 5.504, 15.868], [-0.08, 0.121, 15.873], [-5.572, 4.475, 15.871], [-8.189, 2.926, 15.88], [-11.034, 1.763, 15.91], [-13.761, 0.448, 15.912], [-16.543, -0.884, 15.908], [-19.269, -2.212, 15.91], [-0.499, 4.597, 14.692], [-19.811, 2.41, 14.759], [-3.291, 3.27, 14.737], [-6.026, 1.97, 14.741], [-8.808, 0.652, 14.715], [-11.557, -0.639, 14.719], [-14.302, -1.94, 14.742], [-17.052, 3.714, 14.684], [-2.238, 1.071, 14.751], [-21.492, -1.087, 14.706], [-4.97, -0.23, 14.732], [-7.763, 5.383, 14.701], [-10.493, 4.094, 14.75], [-13.252, 2.789, 14.688], [-16.002, 1.502, 14.739], [-18.748, 0.203, 14.732], [-1.364, 2.84, 14.761], [-20.645, 0.657, 14.652], [-4.131, 1.521, 14.66], [-6.896, 0.199, 14.761], [-9.658, -1.092, 14.655], [-12.403, 4.539, 14.675], [-15.152, 3.252, 14.658], [-17.901, 1.964, 14.675], [-1.378, 6.298, 14.675], [-20.662, -2.811, 14.692], [-4.132, 4.991, 14.68], [-6.886, 3.681, 14.677], [-9.641, 2.375, 14.694], [-12.396, 1.079, 14.689], [-15.152, -0.219, 14.705], [-17.907, -1.516, 14.69], [-2.755, 5.639, 13.419], [0.0, 0.0, 13.419], [-5.51, 4.338, 13.419], [-8.265, 3.036, 13.419], [-11.02, 1.735, 13.419], [-13.774, 0.434, 13.419], [-16.529, -0.868, 13.419], [-19.284, -2.169, 13.419], [-4.132, 1.518, 12.743], [-1.378, 2.82, 12.743], [-6.887, 0.217, 12.743], [-9.642, -1.084, 12.743], [-12.397, 4.555, 12.743], [-15.152, 3.253, 12.743], [-17.907, 1.952, 12.743], [-20.662, 0.651, 12.743], [-1.904, 0.428, 11.462], [-21.189, -1.741, 11.462], [-4.659, 6.067, 11.462], [-7.414, 4.766, 11.462], [-10.169, 3.464, 11.462], [-12.924, 2.163, 11.462], [-15.679, 0.862, 11.462], [-18.434, -0.44, 11.462], [-3.606, 3.91, 11.462], [-0.851, 5.212, 11.462], [-6.36, 2.609, 11.462], [-9.115, 1.308, 11.462], [-11.87, 0.006, 11.462], [-14.625, -1.295, 11.462], [-17.38, -2.597, 11.462], [-20.135, 3.043, 11.462], [-2.755, 5.639, 11.464], [0.0, 0.0, 11.464], [-5.51, 4.338, 11.464], [-8.265, 3.036, 11.464], [-11.02, 1.735, 11.464], [-13.774, 0.434, 11.464], [-16.529, -0.868, 11.464], [-19.284, -2.169, 11.464], [-2.755, 2.169, 11.464], [0.0, 3.47, 11.464], [-5.51, 0.868, 11.464], [-8.265, -0.434, 11.464], [-11.02, -1.735, 11.464], [-13.774, 3.904, 11.464], [-16.529, 2.603, 11.464], [-19.284, 1.301, 11.464], [-4.132, 1.518, 10.183], [-1.378, 2.82, 10.183], [-6.887, 0.217, 10.183], [-9.642, -1.084, 10.183], [-12.397, 4.555, 10.183], [-15.152, 3.253, 10.183], [-17.907, 1.952, 10.183], [-20.662, 0.651, 10.183], [-5.51, 4.338, 9.516], [-2.755, 5.639, 9.516], [-8.265, 3.036, 9.516], [-11.02, 1.735, 9.516], [-13.774, 0.434, 9.516], [-16.529, -0.868, 9.516], [-19.284, -2.169, 9.516], [0.0, 0.0, 9.516], [-3.282, 3.247, 8.176], [-0.527, 4.549, 8.176], [-6.037, 1.946, 8.176], [-8.792, 0.645, 8.176], [-11.546, -0.657, 8.176], [-14.301, -1.958, 8.176], [-17.056, 3.681, 8.176], [-19.811, 2.38, 8.176], [-4.983, -0.211, 8.176], [-2.228, 1.091, 8.176], [-7.738, 5.428, 8.176], [-10.493, 4.127, 8.176], [-13.248, 2.826, 8.176], [-16.003, 1.524, 8.176], [-18.758, 0.223, 8.176], [-21.512, -1.078, 8.176], [-4.132, 1.518, 8.251], [-1.378, 2.82, 8.251], [-6.887, 0.217, 8.251], [-9.642, -1.084, 8.251], [-12.397, 4.555, 8.251], [-15.152, 3.253, 8.251], [-17.907, 1.952, 8.251], [-20.662, 0.651, 8.251], [-4.132, 4.988, 8.251], [-1.378, 6.29, 8.251], [-6.887, 3.687, 8.251], [-9.642, 2.386, 8.251], [-12.397, 1.084, 8.251], [-15.152, -0.217, 8.251], [-17.907, -1.518, 8.251], [-20.662, -2.82, 8.251], [-5.51, 4.338, 7.046], [-2.755, 5.639, 7.046], [-8.265, 3.036, 7.046], [-11.02, 1.735, 7.046], [-13.774, 0.434, 7.046], [-16.529, -0.868, 7.046], [-19.284, -2.169, 7.046], [0.0, 0.0, 7.046]]}}, {"contact_thickness": "12 planes", "contact_strains": [-0.0063, -0.0372], "area_A2": 152.96, "weight": 0.5, "values": {"electron_barrier_eV": 0.913, "hole_barrier_eV": 1.499, "work_function_of_slab_underside_eV": 5.963, "vacuum_level_change_on_adding_sheet_eV": -0.997, "rigid_work_of_separation_J_per_m2": 0.601, "spacing_between_outer_planes_A": 2.022}, "largest_force_eV_per_A": 0.011, "structure_from_learned_potential": {"cell_A": [[0.0, 6.941, 0.0], [-22.039, -3.47, 0.0], [0.0, 0.0, 33.803]], "symbols": ["In", "In", "Se", "Se", "In", "In", "Se", "Se", "In", "In", "Se", "Se", "In", "In", "Se", "Se", "In", "In", "Se", "Se", "In", "In", "Se", "Se", "In", "In", "Se", "Se", "In", "In", "Se", "Se", "In", "In", "Se", "Se", "In", "In", "Se", "Se", "In", "In", "Se", "Se", "O", "O", "O", "O", "O", "O", "O", "O", "O", "O", "O", "O", "O", "O", "O", "O", "O", "O", "O", "O", "O", "O", "O", "O", "Ir", "Ir", "Ir", "Ir", "Ir", "Ir", "Ir", "Ir", "Ir", "Ir", "Ir", "Ir", "Ir", "Ir", "Ir", "Ir", "O", "O", "O", "O", "O", "O", "O", "O", "O", "O", "O", "O", "O", "O", "O", "O", "O", "O", "O", "O", "O", "O", "O", "O", "O", "O", "O", "O", "O", "O", "O", "O", "Ir", "Ir", "Ir", "Ir", "Ir", "Ir", "Ir", "Ir", "Ir", "Ir", "Ir", "Ir", "Ir", "Ir", "Ir", "Ir", "O", "O", "O", "O", "O", "O", "O", "O", "O", "O", "O", "O", "O", "O", "O", "O", "O", "O", "O", "O", "O", "O", "O", "O", "O", "O", "O", "O", "O", "O", "O", "O", "Ir", "Ir", "Ir", "Ir", "Ir", "Ir", "Ir", "Ir", "Ir", "Ir", "Ir", "Ir", "Ir", "Ir", "Ir", "Ir", "O", "O", "O", "O", "O", "O", "O", "O", "O", "O", "O", "O", "O", "O", "O", "O", "Ir", "Ir", "Ir", "Ir", "Ir", "Ir", "Ir", "Ir", "Ir", "Ir", "Ir", "Ir", "Ir", "Ir", "Ir", "Ir", "O", "O", "O", "O", "O", "O", "O", "O", "O", "O", "O", "O", "O", "O", "O", "O", "O", "O", "O", "O", "O", "O", "O", "O"], "positions_A": [[-34.482, 2.267, 25.444], [-34.485, 2.261, 22.639], [-34.459, 4.654, 26.595], [-34.524, 4.646, 21.57], [-30.565, 2.342, 25.472], [-30.606, 2.362, 22.709], [-30.441, 4.694, 26.662], [-30.497, 4.581, 21.312], [-32.432, 5.868, 25.37], [-32.443, 5.855, 22.56], [-32.502, 8.1, 26.803], [-32.501, 8.16, 21.234], [-26.464, 2.401, 25.207], [-26.48, 2.399, 22.389], [-26.516, 4.598, 26.688], [-26.436, 4.7, 20.986], [-28.438, 5.742, 25.271], [-28.441, 5.756, 22.449], [-28.428, 8.098, 26.487], [-28.624, 8.175, 21.451], [-22.392, 2.29, 25.233], [-22.386, 2.274, 22.408], [-22.457, 4.591, 26.554], [-22.508, 4.681, 21.339], [-24.537, 5.729, 25.391], [-24.536, 5.711, 22.625], [-24.466, 8.135, 26.472], [-24.461, 7.99, 21.369], [-18.497, 2.235, 25.38], [-18.488, 2.194, 22.574], [-18.465, 4.627, 26.519], [-18.384, 4.591, 21.548], [-20.484, 5.848, 25.314], [-20.472, 5.838, 22.523], [-20.507, 8.096, 26.701], [-20.43, 8.036, 21.0], [-14.504, 2.373, 25.472], [-14.519, 2.368, 22.689], [-14.448, 4.661, 26.796], [-14.424, 4.599, 21.279], [-16.371, 5.825, 25.409], [-16.349, 5.817, 22.613], [-16.491, 8.11, 26.739], [-16.434, 8.118, 21.308], [-2.797, 5.732, 19.043], [0.054, -0.102, 19.047], [-5.454, 4.246, 19.053], [-8.271, 3.048, 19.076], [-11.002, 1.726, 19.08], [-13.775, 0.413, 19.077], [-16.514, -0.896, 19.079], [-19.324, -2.106, 19.047], [-0.53, 4.558, 17.908], [-19.791, 2.404, 17.874], [-3.271, 3.257, 17.909], [-6.038, 1.943, 17.891], [-8.792, 0.652, 17.907], [-11.54, -0.647, 17.896], [-14.293, -1.939, 17.879], [-17.052, 3.701, 17.918], [-2.223, 1.073, 17.913], [-21.52, -1.098, 17.933], [-4.999, -0.246, 17.9], [-7.736, 5.395, 17.929], [-10.498, 4.092, 17.881], [-13.248, 2.802, 17.924], [-15.998, 1.502, 17.916], [-18.753, 0.214, 17.902], [-1.375, 2.815, 17.794], [-20.656, 0.659, 17.874], [-4.134, 1.504, 17.879], [-6.892, 0.203, 17.795], [-9.641, -1.101, 17.813], [-12.394, 4.548, 17.799], [-15.147, 3.255, 17.81], [-17.896, 1.953, 17.796], [-1.373, 6.288, 17.854], [-20.659, -2.821, 17.85], [-4.128, 4.982, 17.851], [-6.881, 3.668, 17.862], [-9.638, 2.378, 17.864], [-12.393, 1.078, 17.873], [-15.15, -0.222, 17.866], [-17.904, -1.51, 17.864], [-2.755, 5.639, 16.577], [0.0, 0.0, 16.577], [-5.51, 4.338, 16.577], [-8.265, 3.036, 16.577], [-11.02, 1.735, 16.577], [-13.774, 0.434, 16.577], [-16.529, -0.868, 16.577], [-19.284, -2.169, 16.577], [-4.132, 1.518, 15.872], [-1.378, 2.82, 15.872], [-6.887, 0.217, 15.872], [-9.642, -1.084, 15.872], [-12.397, 4.555, 15.872], [-15.152, 3.253, 15.872], [-17.907, 1.952, 15.872], [-20.662, 0.651, 15.872], [-1.904, 0.428, 14.629], [-21.189, -1.741, 14.629], [-4.659, 6.067, 14.629], [-7.414, 4.766, 14.629], [-10.169, 3.464, 14.629], [-12.924, 2.163, 14.629], [-15.679, 0.862, 14.629], [-18.434, -0.44, 14.629], [-3.606, 3.91, 14.629], [-0.851, 5.212, 14.629], [-6.36, 2.609, 14.629], [-9.115, 1.308, 14.629], [-11.87, 0.006, 14.629], [-14.625, -1.295, 14.629], [-17.38, -2.597, 14.629], [-20.135, 3.043, 14.629], [-2.755, 5.639, 14.629], [0.0, 0.0, 14.629], [-5.51, 4.338, 14.629], [-8.265, 3.036, 14.629], [-11.02, 1.735, 14.629], [-13.774, 0.434, 14.629], [-16.529, -0.868, 14.629], [-19.284, -2.169, 14.629], [-2.755, 2.169, 14.629], [0.0, 3.47, 14.629], [-5.51, 0.868, 14.629], [-8.265, -0.434, 14.629], [-11.02, -1.735, 14.629], [-13.774, 3.904, 14.629], [-16.529, 2.603, 14.629], [-19.284, 1.301, 14.629], [-4.132, 1.518, 13.354], [-1.378, 2.82, 13.354], [-6.887, 0.217, 13.354], [-9.642, -1.084, 13.354], [-12.397, 4.555, 13.354], [-15.152, 3.253, 13.354], [-17.907, 1.952, 13.354], [-20.662, 0.651, 13.354], [-5.51, 4.338, 12.676], [-2.755, 5.639, 12.676], [-8.265, 3.036, 12.676], [-11.02, 1.735, 12.676], [-13.774, 0.434, 12.676], [-16.529, -0.868, 12.676], [-19.284, -2.169, 12.676], [0.0, 0.0, 12.676], [-3.282, 3.247, 11.399], [-0.527, 4.549, 11.399], [-6.037, 1.946, 11.399], [-8.792, 0.645, 11.399], [-11.546, -0.657, 11.399], [-14.301, -1.958, 11.399], [-17.056, 3.681, 11.399], [-19.811, 2.38, 11.399], [-4.983, -0.211, 11.399], [-2.228, 1.091, 11.399], [-7.738, 5.428, 11.399], [-10.493, 4.127, 11.399], [-13.248, 2.826, 11.399], [-16.003, 1.524, 11.399], [-18.758, 0.223, 11.399], [-21.512, -1.078, 11.399], [-4.132, 1.518, 11.402], [-1.378, 2.82, 11.402], [-6.887, 0.217, 11.402], [-9.642, -1.084, 11.402], [-12.397, 4.555, 11.402], [-15.152, 3.253, 11.402], [-17.907, 1.952, 11.402], [-20.662, 0.651, 11.402], [-4.132, 4.988, 11.402], [-1.378, 6.29, 11.402], [-6.887, 3.687, 11.402], [-9.642, 2.386, 11.402], [-12.397, 1.084, 11.402], [-15.152, -0.217, 11.402], [-17.907, -1.518, 11.402], [-20.662, -2.82, 11.402], [-5.51, 4.338, 10.151], [-2.755, 5.639, 10.151], [-8.265, 3.036, 10.151], [-11.02, 1.735, 10.151], [-13.774, 0.434, 10.151], [-16.529, -0.868, 10.151], [-19.284, -2.169, 10.151], [0.0, 0.0, 10.151], [-6.887, 0.217, 9.468], [-4.132, 1.518, 9.468], [-9.642, -1.084, 9.468], [-12.397, 4.555, 9.468], [-15.152, 3.253, 9.468], [-17.907, 1.952, 9.468], [-20.662, 0.651, 9.468], [-1.378, 2.82, 9.468], [-5.51, 4.338, 8.193], [-2.755, 5.639, 8.193], [-8.265, 3.036, 8.193], [-11.02, 1.735, 8.193], [-13.774, 0.434, 8.193], [-16.529, -0.868, 8.193], [-19.284, -2.169, 8.193], [0.0, 0.0, 8.193], [-5.51, 0.868, 8.193], [-2.755, 2.169, 8.193], [-8.265, -0.434, 8.193], [-11.02, -1.735, 8.193], [-13.774, 3.904, 8.193], [-16.529, 2.603, 8.193], [-19.284, 1.301, 8.193], [0.0, 3.47, 8.193], [-4.659, 6.067, 8.098], [-1.904, 0.428, 8.098], [-7.414, 4.766, 8.098], [-10.169, 3.464, 8.098], [-12.924, 2.163, 8.098], [-15.679, 0.862, 8.098], [-18.434, -0.44, 8.098], [-21.189, -1.741, 8.098], [-6.36, 2.609, 8.098], [-3.606, 3.91, 8.098], [-9.115, 1.308, 8.098], [-11.87, 0.006, 8.098], [-14.625, -1.295, 8.098], [-17.38, -2.597, 8.098], [-20.135, 3.043, 8.098], [-0.851, 5.212, 8.098], [-6.887, 0.217, 7.0], [-4.132, 1.518, 7.0], [-9.642, -1.084, 7.0], [-12.397, 4.555, 7.0], [-15.152, 3.253, 7.0], [-17.907, 1.952, 7.0], [-20.662, 0.651, 7.0], [-1.378, 2.82, 7.0]]}, "structure_after_dft": {"cell_A": [[0.0, 6.941, 0.0], [-22.039, -3.47, 0.0], [0.0, 0.0, 33.803]], "symbols": ["In", "In", "Se", "Se", "In", "In", "Se", "Se", "In", "In", "Se", "Se", "In", "In", "Se", "Se", "In", "In", "Se", "Se", "In", "In", "Se", "Se", "In", "In", "Se", "Se", "In", "In", "Se", "Se", "In", "In", "Se", "Se", "In", "In", "Se", "Se", "In", "In", "Se", "Se", "O", "O", "O", "O", "O", "O", "O", "O", "O", "O", "O", "O", "O", "O", "O", "O", "O", "O", "O", "O", "O", "O", "O", "O", "Ir", "Ir", "Ir", "Ir", "Ir", "Ir", "Ir", "Ir", "Ir", "Ir", "Ir", "Ir", "Ir", "Ir", "Ir", "Ir", "O", "O", "O", "O", "O", "O", "O", "O", "O", "O", "O", "O", "O", "O", "O", "O", "O", "O", "O", "O", "O", "O", "O", "O", "O", "O", "O", "O", "O", "O", "O", "O", "Ir", "Ir", "Ir", "Ir", "Ir", "Ir", "Ir", "Ir", "Ir", "Ir", "Ir", "Ir", "Ir", "Ir", "Ir", "Ir", "O", "O", "O", "O", "O", "O", "O", "O", "O", "O", "O", "O", "O", "O", "O", "O", "O", "O", "O", "O", "O", "O", "O", "O", "O", "O", "O", "O", "O", "O", "O", "O", "Ir", "Ir", "Ir", "Ir", "Ir", "Ir", "Ir", "Ir", "Ir", "Ir", "Ir", "Ir", "Ir", "Ir", "Ir", "Ir", "O", "O", "O", "O", "O", "O", "O", "O", "O", "O", "O", "O", "O", "O", "O", "O", "Ir", "Ir", "Ir", "Ir", "Ir", "Ir", "Ir", "Ir", "Ir", "Ir", "Ir", "Ir", "Ir", "Ir", "Ir", "Ir", "O", "O", "O", "O", "O", "O", "O", "O", "O", "O", "O", "O", "O", "O", "O", "O", "O", "O", "O", "O", "O", "O", "O", "O"], "positions_A": [[-34.467, 2.237, 25.285], [-34.457, 2.235, 22.488], [-34.421, 4.654, 26.368], [-34.524, 4.643, 21.492], [-30.577, 2.358, 25.361], [-30.648, 2.412, 22.624], [-30.403, 4.74, 26.456], [-30.471, 4.564, 21.14], [-32.398, 5.902, 25.147], [-32.408, 5.903, 22.33], [-32.496, 8.082, 26.667], [-32.465, 8.229, 21.031], [-26.45, 2.433, 24.929], [-26.452, 2.438, 22.102], [-26.534, 4.574, 26.491], [-26.414, 4.746, 20.67], [-28.406, 5.742, 25.019], [-28.415, 5.801, 22.187], [-28.384, 8.102, 26.227], [-28.679, 8.255, 21.326], [-22.364, 2.256, 24.884], [-22.363, 2.252, 22.048], [-22.423, 4.542, 26.247], [-22.577, 4.72, 21.159], [-24.554, 5.706, 25.243], [-24.594, 5.682, 22.497], [-24.439, 8.157, 26.174], [-24.474, 7.906, 21.172], [-18.514, 2.174, 25.212], [-18.48, 2.076, 22.418], [-18.45, 4.61, 26.218], [-18.321, 4.47, 21.425], [-20.47, 5.836, 25.019], [-20.432, 5.793, 22.23], [-20.558, 8.05, 26.449], [-20.432, 7.946, 20.65], [-14.508, 2.373, 25.337], [-14.529, 2.368, 22.576], [-14.454, 4.666, 26.634], [-14.348, 4.526, 21.072], [-16.322, 5.805, 25.148], [-16.267, 5.788, 22.349], [-16.501, 8.057, 26.542], [-16.408, 8.121, 21.13], [-2.82, 5.784, 19.071], [0.068, -0.126, 19.074], [-5.437, 4.232, 19.084], [-8.283, 3.074, 19.108], [-11.004, 1.744, 19.113], [-13.788, 0.415, 19.109], [-16.518, -0.903, 19.112], [-19.364, -2.051, 19.075], [-0.538, 4.573, 17.936], [-19.785, 2.429, 17.892], [-3.271, 3.273, 17.94], [-6.055, 1.954, 17.914], [-8.803, 0.662, 17.918], [-11.549, -0.638, 17.929], [-14.299, -1.924, 17.881], [-17.057, 3.713, 17.948], [-2.216, 1.074, 17.925], [-21.521, -1.097, 17.944], [-5.008, -0.254, 17.9], [-7.738, 5.396, 17.94], [-10.498, 4.088, 17.878], [-13.247, 2.803, 17.937], [-15.992, 1.504, 17.917], [-18.74, 0.216, 17.908], [-1.376, 2.822, 17.856], [-20.65, 0.674, 17.96], [-4.143, 1.504, 17.96], [-6.904, 0.21, 17.851], [-9.65, -1.101, 17.874], [-12.398, 4.553, 17.854], [-15.146, 3.266, 17.869], [-17.89, 1.959, 17.85], [-1.378, 6.294, 17.88], [-20.663, -2.81, 17.874], [-4.132, 4.984, 17.877], [-6.886, 3.678, 17.892], [-9.642, 2.38, 17.887], [-12.397, 1.083, 17.904], [-15.153, -0.215, 17.888], [-17.91, -1.508, 17.892], [-2.755, 5.639, 16.621], [0.0, 0.0, 16.621], [-5.51, 4.338, 16.621], [-8.265, 3.036, 16.621], [-11.02, 1.735, 16.621], [-13.774, 0.434, 16.621], [-16.529, -0.868, 16.621], [-19.284, -2.169, 16.621], [-4.132, 1.518, 15.938], [-1.378, 2.82, 15.938], [-6.887, 0.217, 15.938], [-9.642, -1.084, 15.938], [-12.397, 4.555, 15.938], [-15.152, 3.253, 15.938], [-17.907, 1.952, 15.938], [-20.662, 0.651, 15.938], [-1.904, 0.428, 14.679], [-21.189, -1.741, 14.679], [-4.659, 6.067, 14.679], [-7.414, 4.766, 14.679], [-10.169, 3.464, 14.679], [-12.924, 2.163, 14.679], [-15.679, 0.862, 14.679], [-18.434, -0.44, 14.679], [-3.606, 3.91, 14.679], [-0.851, 5.212, 14.679], [-6.36, 2.609, 14.679], [-9.115, 1.308, 14.679], [-11.87, 0.006, 14.679], [-14.625, -1.295, 14.679], [-17.38, -2.597, 14.679], [-20.135, 3.043, 14.679], [-2.755, 5.639, 14.677], [0.0, 0.0, 14.677], [-5.51, 4.338, 14.677], [-8.265, 3.036, 14.677], [-11.02, 1.735, 14.677], [-13.774, 0.434, 14.677], [-16.529, -0.868, 14.677], [-19.284, -2.169, 14.677], [-2.755, 2.169, 14.677], [0.0, 3.47, 14.677], [-5.51, 0.868, 14.677], [-8.265, -0.434, 14.677], [-11.02, -1.735, 14.677], [-13.774, 3.904, 14.677], [-16.529, 2.603, 14.677], [-19.284, 1.301, 14.677], [-4.132, 1.518, 13.408], [-1.378, 2.82, 13.408], [-6.887, 0.217, 13.408], [-9.642, -1.084, 13.408], [-12.397, 4.555, 13.408], [-15.152, 3.253, 13.408], [-17.907, 1.952, 13.408], [-20.662, 0.651, 13.408], [-5.51, 4.338, 12.717], [-2.755, 5.639, 12.717], [-8.265, 3.036, 12.717], [-11.02, 1.735, 12.717], [-13.774, 0.434, 12.717], [-16.529, -0.868, 12.717], [-19.284, -2.169, 12.717], [0.0, 0.0, 12.717], [-3.282, 3.247, 11.443], [-0.527, 4.549, 11.443], [-6.037, 1.946, 11.443], [-8.792, 0.645, 11.443], [-11.546, -0.657, 11.443], [-14.301, -1.958, 11.443], [-17.056, 3.681, 11.443], [-19.811, 2.38, 11.443], [-4.983, -0.211, 11.443], [-2.228, 1.091, 11.443], [-7.738, 5.428, 11.443], [-10.493, 4.127, 11.443], [-13.248, 2.826, 11.443], [-16.003, 1.524, 11.443], [-18.758, 0.223, 11.443], [-21.512, -1.078, 11.443], [-4.132, 1.518, 11.446], [-1.378, 2.82, 11.446], [-6.887, 0.217, 11.446], [-9.642, -1.084, 11.446], [-12.397, 4.555, 11.446], [-15.152, 3.253, 11.446], [-17.907, 1.952, 11.446], [-20.662, 0.651, 11.446], [-4.132, 4.988, 11.446], [-1.378, 6.29, 11.446], [-6.887, 3.687, 11.446], [-9.642, 2.386, 11.446], [-12.397, 1.084, 11.446], [-15.152, -0.217, 11.446], [-17.907, -1.518, 11.446], [-20.662, -2.82, 11.446], [-5.51, 4.338, 10.18], [-2.755, 5.639, 10.18], [-8.265, 3.036, 10.18], [-11.02, 1.735, 10.18], [-13.774, 0.434, 10.18], [-16.529, -0.868, 10.18], [-19.284, -2.169, 10.18], [0.0, 0.0, 10.18], [-6.887, 0.217, 9.507], [-4.132, 1.518, 9.507], [-9.642, -1.084, 9.507], [-12.397, 4.555, 9.507], [-15.152, 3.253, 9.507], [-17.907, 1.952, 9.507], [-20.662, 0.651, 9.507], [-1.378, 2.82, 9.507], [-5.51, 4.338, 8.246], [-2.755, 5.639, 8.246], [-8.265, 3.036, 8.246], [-11.02, 1.735, 8.246], [-13.774, 0.434, 8.246], [-16.529, -0.868, 8.246], [-19.284, -2.169, 8.246], [0.0, 0.0, 8.246], [-5.51, 0.868, 8.246], [-2.755, 2.169, 8.246], [-8.265, -0.434, 8.246], [-11.02, -1.735, 8.246], [-13.774, 3.904, 8.246], [-16.529, 2.603, 8.246], [-19.284, 1.301, 8.246], [0.0, 3.47, 8.246], [-4.659, 6.067, 8.174], [-1.904, 0.428, 8.174], [-7.414, 4.766, 8.174], [-10.169, 3.464, 8.174], [-12.924, 2.163, 8.174], [-15.679, 0.862, 8.174], [-18.434, -0.44, 8.174], [-21.189, -1.741, 8.174], [-6.36, 2.609, 8.174], [-3.606, 3.91, 8.174], [-9.115, 1.308, 8.174], [-11.87, 0.006, 8.174], [-14.625, -1.295, 8.174], [-17.38, -2.597, 8.174], [-20.135, 3.043, 8.174], [-0.851, 5.212, 8.174], [-6.887, 0.217, 7.039], [-4.132, 1.518, 7.039], [-9.642, -1.084, 7.039], [-12.397, 4.555, 7.039], [-15.152, 3.253, 7.039], [-17.907, 1.952, 7.039], [-20.662, 0.651, 7.039], [-1.378, 2.82, 7.039]]}}], "notes_on_the_results": {"notes": ["in the first cell, the atoms of the sheet's lowest plane lie from 1.56 to 2.40 Å over the contact's top plane, and the barriers are means over places that differ by up to 0.23 eV", "in the second cell, the atoms of the sheet's lowest plane lie from 1.56 to 2.40 Å over the contact's top plane, and the barriers are means over places that differ by up to 0.23 eV"]}, "run_times": ["starting structure from the learned potential PET-MAD, 2 runs (188 to 236 atoms): 263 to 276 s each on 16 vCPUs (AMD EPYC, Intel Xeon).", "r²SCAN+rVV10 relaxation in our DFT code, 2 runs (188 to 236 atoms): 1,833 to 4,995 s each on 60 vCPUs (AMD EPYC).", "r²SCAN+rVV10 single point in our DFT code, 2 runs (188 to 236 atoms): 457 to 517 s each on 60 vCPUs (AMD EPYC).", "r²SCAN+rVV10 single points on the whole and its two parts in our DFT code, 2 runs (188 to 236 atoms): 691 to 1,356 s each on 60 vCPUs (AMD EPYC)."]}